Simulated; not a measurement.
{"formula": "Ta3V2W3", "space_group": "Immm", "property": "Bader charges", "method": {"name": "r²SCAN, with Bader's analysis of the density", "program": "our DFT code", "known_error": "In our tests on over 100 crystals, our DFT code's and VASP's mean charges of an element differed by 0.01 e in the median, and by about 0.3 e at most, in perchlorates, where our DFT code's match a calculation with all the electrons."}, "notes": ["Sites are numbered by element in the order of the structure's list, and are given only where an element's atoms differ by 0.05 e or more.", "A Bader charge is not an oxidation state: in a salt it's usually smaller, and in an alloy it also counts how the atoms share the space.", "Our own script averages the atoms' charges, and gives any maximum of the density on a bond between two like atoms of a non-metal or metalloid to those atoms.", "Electrons between the atoms, as in an electride, count as an atom's unless the density has a maximum there.", "The values leave out spin–orbit coupling."], "caution": "The crystal's structure or ground state is in some doubt; see the notes after the results.", "structure": {"cell": {"a": 3.196, "b": 4.544, "c": 17.685}, "sites": [["Ta", "2a", 0, 0, 0], ["Ta", "4j", 0.5, 0, 0.3715], ["V", "4i", 0, 0, 0.2462], ["W", "2c", 0.5, 0.5, 0], ["W", "4j", 0.5, 0, 0.1319]], "relaxed_in": "r²SCAN", "starting_structure": "a calculated one from the Alexandria database"}, "values": {"mean_charges_e": {"Ta": 0.54, "V": 0.51, "W": -0.88}, "charges_of_unlike_sites_e": {"Ta1": 0.7, "Ta2": 0.45, "W1": -0.72, "W2": -0.95}, "mean_basin_volumes_Å3": {"Ta": 15.4, "V": 12.0, "W": 19.4}}, "ground_state": {"method": "r²SCAN", "program": "our DFT code", "energy_above_hull_meV_per_atom": 83, "magnetic_order": "antiferromagnetic", "kind_of_order_is_decided_in_this_method": false}, "notes_on_the_results": {"notes": ["The remaining notes are on the crystal's structure and ground state.", "The magnetic order is undecided, since the lowest states are too close to rank with confidence. Only some starts reach its moments, and DFT often gives such a metal moments that the real one lacks, so this one's may not be real."]}, "run_times": {"this_property": ["Our DFT code, r²SCAN single point with Bader charges (16 atoms, 480 k-points, spin-polarised): 3.1 min on 16 vCPUs (AMD EPYC)."]}}